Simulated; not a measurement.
{"formula": "NaTl2PuI6", "space_group": "R3", "property": "electric field gradients and quadrupole couplings", "method": {"name": "r²SCAN+U (U = 1 eV on Pu)", "program": "dft", "known_error": "In our tests on 74 crystals, none a known magnet or with a U, 83 quadrupole couplings lay typically 10% from the measured ones, but small ones can be far off, and in four salts with nearly degenerate d orbitals Fe's Mössbauer splittings were mostly 1.6 to 3 times too large."}, "notes": ["The gradients are for atoms at rest. Vzz is the tensor's principal value of largest size. A coupling is the size of eQVzz/h, for the isotope's tabulated quadrupole moment Q (Stone, IAEA, INDC(NDS)-0833, 2021). A site's number counts its element's sites in the structure's order.", "Spin–orbit coupling is left out, which can move the gradients at and beside Tl, Pu and I. In our tests it moved some heavy elements' by next to nothing, and Bi's in Bi₂Se₃ by over half.", "We haven't compared a gradient at Tl1 and Tl2 with measurement, so the known error doesn't cover it.", "The remaining notes are on the crystal's structure and ground state.", "r²SCAN+U can choose the wrong magnetic order, or give one to a crystal that really has none."], "caution": "The crystal's structure or ground state is in some doubt; see the notes after the results.", "values": {"sites": {"Na": {"Vzz_1e21_V_per_m2": 0.081, "asymmetry": 0.48, "isotope": "23Na", "quadrupole_coupling_size_MHz": 0.203, "highest_NQR_line_MHz": 0.105}, "Tl1": {"Vzz_1e21_V_per_m2": 2.54, "asymmetry": 0.03}, "Tl2": {"Vzz_1e21_V_per_m2": 2.25, "asymmetry": 0.13}, "Pu": {"Vzz_1e21_V_per_m2": null}, "I1": {"Vzz_1e21_V_per_m2": 11.2, "asymmetry": 0.77, "isotope": "127I", "quadrupole_coupling_size_MHz": 187, "highest_NQR_line_MHz": 51.3}, "I2": {"Vzz_1e21_V_per_m2": 12.1, "asymmetry": 0.74, "isotope": "127I", "quadrupole_coupling_size_MHz": 202, "highest_NQR_line_MHz": 55.6}}}, "structure": {"cell": {"a": 8.494, "c": 21.479}, "sites": [["Na", "3a", 0, 0, 0], ["Tl", "3a", 0, 0, 0.2046], ["Tl", "3a", 0, 0, 0.7107], ["Pu", "3a", 0, 0, 0.5044], ["I", "9b", 0.0191, 0.6179, 0.2589], ["I", "9b", 0.0658, 0.3329, 0.0919]], "relaxed_in": "r²SCAN+U (U = 1 eV on Pu)", "starting_structure": "a calculated one from the Alexandria database"}, "ground_state": {"method": "r²SCAN+U", "program": "dft", "energy_above_hull_meV_per_atom": 13, "magnetic_order": "ferromagnetic", "kind_of_order_is_decided_in_this_method": false}, "notes_on_the_results": {"notes": ["In 10²¹ V/m², Vzz comes out as +4.86 (asymmetry 0.21) at Pu. That isn't given as a value, since the f shell may be partly filled, and this calculation can't be relied on for which of its orbitals are filled.", "By Löwdin's projections, I1's p orbital along the axis of Vzz holds 1.74 electrons, and the two across it 1.80 each on average; I2's p orbital along the axis of Vzz holds 1.73 electrons, and the two across it 1.80 each on average. These counts move charge from anions to cations, so they compare only between sites with like neighbours, and to about 0.03 electron. In our tests an imbalance of under 0.2 electron followed the gradient poorly.", "The gradients are those of the magnetic state, whose order, uneven filling of the orbitals or slight distortion can give a site a gradient or an asymmetry that the structure's symmetry forbids. Where it makes a site's atoms differ, the largest is given. Vzz runs from −8.7 to +11.2 at I1 and from −8.8 to +12.1 at I2. An NQR line leaves out the hyperfine field of that order, which would split it.", "The remaining notes are on the crystal's structure and ground state.", "The ground state's moments on plutonium are the spins alone, without the orbital moments that spin–orbit coupling brings. The real moments on plutonium, and their order, may be quite different, or they may vanish.", "The magnetic order is undecided, since the lowest states are too close to rank with confidence. The spins lie 8.5 Å or more apart and hardly couple, so they would be paramagnetic at all but the lowest temperatures.", "The gap depends on the order: in r²SCAN+U and on the same k-points, another state, with opposed spins and no net moment, has a gap that is 0.07 eV wider.", "An order of the f orbitals strains the crystal by up to 0.3% and shifts atoms by up to 0.01 Å, which is averaged out in the structure that is given.", "The electrons with a U may settle in several states, and this is the lowest that a search found in this cell."]}, "run_times": {"this_property": ["r²SCAN+U single point with electric field gradients (10 atoms, 90 k-points, spin-polarised): 1.9 min on 16 vCPUs (Intel Xeon).", "r²SCAN+U single point (10 atoms, 90 k-points, spin-polarised): 3.6 min on 16 vCPUs (Intel Xeon).", "Together these used 87 vCPU-minutes."]}}